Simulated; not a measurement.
{"formula": "Ni2MnIn", "space_group": "Fm-3m", "property": "relaxed structure and ground state", "method": {"name": "MS2", "program": "VASP 6.6.1", "in_general": "The crystal is relaxed with density functional theory in VASP, a plane-wave PAW code, using MS2, a meta-GGA functional, with spin. DFT starts from a learned potential's guess (PET-MAD or PET-OMat) where that lies near the starting structure, and from the starting structure too where the guess goes far. A few collinear magnetic orders are tried wherever a moment survives, and the relaxation keeps the starting symmetry unless such an order lowers it. All this is at 0 K, for perfectly ordered crystals, without zero-point energy, spin–orbit coupling, a Hubbard U or long-range dispersion forces. VASP gives the energies, forces and stresses, and our own optimiser moves the atoms and the cell, with the stress corrected for the finite cutoff. In our tests, runs on one structure settled in states up to 0.17 eV per atom apart, and volumes were up to 8% too small.", "caveats": ["In our tests on magnetic metals, MS2's runs in VASP on one structure settled in states up to 0.17 eV per atom apart."]}, "values": {"volume_Å3_per_atom": 13.49, "density_g_per_cm3": 8.84, "formation_energy_eV_per_atom": -0.122, "band_gap_eV": 0.0, "magnetic_order": "ferromagnetic", "net_spin_moment_μB_per_formula_unit": 5.14, "largest_atomic_spin_moment_μB": 3.74}, "structure": {"cell": {"a": 5.998}, "sites": [["Ni", "8c", 0.25, 0.25, 0.25], ["Mn", "4a", 0, 0, 0], ["In", "4b", 0.5, 0.5, 0.5]], "relaxed_in": "MS2", "starting_structure": "a measured one from the Crystallography Open Database", "before_relaxation": {"space_group": "Fm-3m", "cell": {"a": 6.075}, "sites": [["Ni", "8c", 0.25, 0.25, 0.25], ["Mn", "4a", 0, 0, 0], ["In", "4b", 0.5, 0.5, 0.5]]}}, "measured": ["Measured at an unlisted temperature: a = 6.075 Å (Buschow et al., Journal of Magnetism and Magnetic Materials 38, 1, 1983; COD 1537968). The relaxed volume is 3.8% smaller."], "notes_on_the_results": {"notes": ["Relaxed Ni₂MnIn: space group Fm-3m, 4 atoms in the primitive cell, 13.49 Å³ per atom, 8.84 g/cm³", "Neighbours: Ni has 4 In at 2.60 Å, 4 Mn at 2.60 Å and 6 Ni at 3.00 Å. Mn has 8 Ni at 2.60 Å and 6 In at 3.00 Å. In has 8 Ni at 2.60 Å and 6 Mn at 3.00 Å.", "Formation energy: −0.122 eV per atom, from ferromagnetic fcc Ni (space group Fm-3m), antiferromagnetic distorted δ-Mn (space group I4/mmm, not its usual form) and tetragonal In (space group I4/mmm).", "Magnetism: ferromagnetic, with a net moment of 5.14 μB per formula unit (μ₀M = 1.110 T). The moments within atomic spheres, whose radii are about 0.4 of each atom's shortest bond and so grow with it, are Ni 0.68, Mn 3.74 μB.", "This is the lowest state found from six collinear starts. On the structure relaxed from parallel spins, rougher runs with fewer k-points give the states these energies in meV per Ni or Mn atom, by the share of Mn–Mn pairs that are opposed: parallel, 0; 1/4 at 4.30 Å and half at 6.09 Å, +24; half at 4.30 Å and all at 6.09 Å, +44; 2/3 at 4.30 Å and 1/3 at 6.09 Å, +50. With each relaxed and with the full k-points, the best other state of short period lies 39 meV per Ni or Mn atom higher. An order that turns over less often, as with two layers up and two down, or unevenly, as with one spin in four, lies closer to parallel spins, at +22 meV per Ni or Mn atom with the full k-points, but isn't counted as the best other state. The list leaves out further states, from +58 up.", "Band gap (MS2): none, so it is a metal. The density of states at the Fermi level, averaged over about 0.1 eV, is 0.96 per eV per atom. Its spin polarisation is 66%, in favour of the minority spin."]}, "run_times": {"this_calculation": ["VASP, MS2 single point, 6 runs (spin-polarised, light settings): from 82 s (4 atoms, 5×5×5 k-mesh) to 9.9 min (8 atoms, 256 k-points) on 4 vCPUs (Intel Xeon), summing to 27 min.", "VASP, MS2 single point, 4 runs (spin-polarised): from 10 min (16 atoms, 128 k-points, light settings) to 28 min (16 atoms, 256 k-points) on 16 vCPUs, summing to 65 min.", "The learned potential PET-OMat, finite-difference Hessian to precondition DFT's relaxation, 4 runs: from 8 s (4 atoms) to 12 s (16 atoms) on 4 vCPUs (Intel Xeon), summing to 43 s.", "VASP, MS2 relaxation, 4 runs (spin-polarised): from 18 min (4 atoms, 2,000 k-points, 4 steps) to 62 min (16 atoms, 98 k-points, 5 steps) on 16 vCPUs, summing to 2.2 h.", "VASP, MS2 single point with band energies (4 atoms, 2,000 k-points, bands at 83 k-points, spin-polarised): 8.7 min on 16 vCPUs (Intel Xeon).", "Together these used 56 vCPU-hours."]}}